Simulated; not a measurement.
{"material": "amorphous SiO₂/largely crystalline HfO₂ with an oxide layer of 50% Dy and 50% Pr", "family": "dipole layers between amorphous silica and largely crystalline hafnia", "design": {"dopant": "Pr", "codopant": "Dy", "share": 50}, "added_cations_1e14_per_cm2": {"Dy": 3.63, "Pr": 3.63}, "method": "Learned potentials made this structure. NEP89 quenched the two films, and PET-MAD relaxed them, and then, with every mass set to 25 u, melted the middle of the stack at 5000 K, held it at 3200 K for 4.5 ps, cooled it to 1400 K in 9 ps and then to 100 K, and relaxed it. r²SCAN in our DFT code at 500 eV (PAW, Γ point, dipole correction) then relaxed it for up to 12 steps, towards 0.12 eV/Å. Atoms tagged 0 stayed where the potentials put them, and those tagged 2 moved as one body. The undoped stacks' and crystalline oxides' values were calculated beforehand in our DFT code, with the same PAW files. A threshold shift is the vacuum step of a blank, which is the same stack with a layer of HfO₂, less this stack's. The learned potential is poor for open 4f shells, so it melted Y in place of Dy, and only the DFT relaxation tells the two apart. There Dy is trivalent, with its 4f electrons held in the core, so their levels are left out of the gap. The learned potential is poor for open 4f shells, so it melted La in place of Pr, and only the DFT relaxation tells the two apart. There Pr is trivalent, with its 4f electrons held in the core, so their levels are left out of the gap.", "check_against_measurements": "This method missed its check: for six elements, differences between mean shifts were 0.32 V off, where 0.25 was allowed and predicting no change gives 0.44. That supports a large change's direction, and not its size. The other quantities are unchecked. Measured with Dy alone, in other stacks: about −0.25 V from a 1 nm cap, of which an unknown share reached the interface (Van Elshocht et al., Journal of Vacuum Science and Technology B 27, 209, 2009). No measured shift was compared for Pr.", "limits": "There is no silicon channel, gate metal or fixed charge, and the layer was put at the interface by hand. The potentials have no explicit long-range electrostatics. PET-MAD's energies favour large dipoles more than r²SCAN's do, so it probably exaggerates differences between layers. The slab's free faces can set its gap. The melt's height is fixed by an assumed volume for each oxide, which the added thickness mostly repeats.", "note": "This is one small glass. Its step scatters from glass to glass by 0.6 to 1.2 V, depending on the layer, so only the mean of many is a prediction. A state's shares are as our DFT code divides it among the atoms, and another division would give other shares.", "caution": "Some of these results are doubtful; see the notes after them.", "zero_of_the_shifts": "The blank only adds HfO₂ to HfO₂, which should shift nothing, yet its vacuum step lies 0.26 ± 0.05 V from that of the stack with no layer, for an unknown cause. So the zero of these shifts is unsure by about that much, and those from the blank were mostly more negative than the measured ones.", "threshold_shift_of_all_cells_V": {"mean": -0.549, "standard_error": 0.068, "cells": 128, "mean_from_the_stack_with_no_layer": -0.284}, "r2SCAN": {"vacuum_step_hafnia_less_silica_eV": -1.713, "slab_gap_eV": 3.901, "highest_filled_state_shares": {"O": 0.96, "Si": 0.02, "Hf": 0.0, "Pr": 0.0, "Dy": 0.01}, "lowest_empty_state_shares": {"O": 0.51, "Si": 0.01, "Hf": 0.31, "Pr": 0.15, "Dy": 0.01}, "threshold_shift_V": 0.568, "largest_force_left_eV_per_angstrom": 0.091, "dopants": {"Dy": {"effective_coordination_number": 5.21, "oxygen_bond_angstrom": 2.251, "share_of_its_oxygens_on_Si": 0.76, "share_of_its_oxygens_on_Hf": 0.24}, "Pr": {"effective_coordination_number": 4.91, "oxygen_bond_angstrom": 2.382, "share_of_its_oxygens_on_Si": 0.6, "share_of_its_oxygens_on_Hf": 0.4}}, "Si_O_Si_bridges": 39, "oxygens_on_one_Si": 19, "O_O_bonds": 0}, "structure_from_the_learned_potentials": {"cell_angstrom": [10.5, 10.5, 29.0], "elements": "O O O O O O O O O Si O O Si Si O Si Si Si O O O O O O O Si O O O O O Si O O O O O O O O O O Si Si Si O Si O O O Si O O O Si Si O O Si Si Si O Si O Si Si O O Si O Si Si O Hf O O Hf Hf Hf O O Hf Hf O O O O Hf O O O O Hf Hf Hf Hf Hf O O O O Hf Hf O O O Hf O Hf O O O Hf Hf O O Hf O O Hf O Hf O O O Hf Hf O O O O O O Hf O O O O O O O O O O Pr Dy O O O Dy O Dy Pr O O O Dy O Pr O O Pr O O", "tags": "01101110110101000101001000100111001000011100110111111101000100000100111121112212122111121122111111222112222212221121222222121221111122122212111111111111111111111111", "positions_angstrom": [[2.528, 2.356, 7.587], [1.808, 6.993, 10.798], [6.081, 4.341, 14.103], [9.384, 2.866, 5.314], [2.28, 2.555, 12.027], [10.218, 3.282, 11.564], [7.02, 3.877, 16.722], [5.701, 1.542, 7.972], [4.098, 1.996, 10.043], [2.883, 7.318, 9.527], [9.777, 0.232, 5.584], [0.423, 9.088, 10.002], [1.121, 2.605, 8.361], [0.962, 10.057, 13.17], [4.651, 5.591, 5.044], [5.046, 5.304, 8.198], [5.757, 1.38, 6.359], [9.387, 9.488, 9.61], [10.267, 6.33, 7.4], [8.544, 5.379, 14.422], [6.161, 8.542, 7.702], [0.676, 4.146, 8.204], [4.723, 1.331, 12.468], [8.3, 8.687, 6.032], [2.06, 7.514, 8.185], [2.782, 2.344, 5.968], [3.076, 8.804, 10.157], [6.246, 7.569, 5.259], [6.214, 5.723, 7.167], [8.301, 8.261, 9.688], [8.938, 0.252, 10.453], [9.397, 4.686, 11.282], [2.756, 3.814, 5.28], [6.211, 10.37, 5.885], [6.697, 2.162, 10.412], [10.495, 1.789, 7.519], [9.468, 9.701, 8.038], [2.093, 6.323, 5.875], [4.251, 1.66, 5.746], [5.957, 9.165, 10.304], [1.104, 1.953, 9.845], [6.4, 6.582, 9.508], [6.706, 8.83, 6.205], [8.045, 3.649, 5.9], [1.48, 8.661, 11.126], [4.301, 3.984, 11.791], [3.29, 5.213, 5.863], [4.952, 8.889, 13.551], [9.097, 0.438, 15.331], [4.029, 6.188, 9.415], [3.932, 2.431, 11.626], [5.527, 4.037, 9.094], [7.026, 9.462, 16.052], [10.155, 5.84, 12.056], [1.117, 7.121, 6.914], [7.67, 4.28, 13.688], [1.428, 1.684, 5.319], [7.371, 4.934, 5.072], [9.78, 4.975, 8.166], [0.823, 2.082, 11.433], [6.162, 5.963, 5.561], [6.855, 2.518, 5.924], [9.676, 9.382, 6.467], [8.59, 4.231, 7.34], [10.389, 1.69, 5.888], [6.694, 8.169, 9.28], [3.717, 4.89, 7.393], [0.492, 8.458, 6.222], [5.29, 7.342, 13.568], [9.245, 5.018, 9.703], [5.55, 2.382, 9.346], [8.219, 9.597, 14.975], [3.579, 9.127, 23.956], [1.847, 7.032, 19.938], [7.13, 0.145, 20.274], [7.1, 8.041, 19.892], [1.83, 2.726, 23.526], [1.831, 7.975, 23.523], [8.976, 7.229, 19.732], [7.082, 6.686, 23.892], [3.525, 4.65, 16.49], [3.579, 5.311, 22.425], [5.33, 7.974, 23.524], [6.872, 2.62, 19.672], [1.87, 5.7, 18.369], [0.266, 0.907, 12.432], [6.938, 5.498, 20.299], [0.084, 0.061, 22.425], [8.879, 8.364, 18.059], [7.87, 4.481, 11.969], [0.078, 3.876, 23.949], [5.329, 9.441, 22.136], [0.092, 4.509, 18.579], [3.447, 4.309, 18.647], [5.35, 1.19, 19.794], [7.103, 9.334, 18.053], [1.843, 5.875, 16.174], [0.304, 8.167, 19.746], [0.081, 6.687, 23.892], [3.582, 1.436, 23.898], [1.831, 4.19, 22.134], [5.482, 4.991, 15.907], [5.428, 6.899, 19.681], [8.832, 9.445, 22.132], [1.832, 1.464, 21.944], [8.834, 6.716, 21.938], [8.83, 2.724, 23.518], [0.081, 9.128, 23.95], [7.281, 4.306, 18.714], [7.077, 3.875, 23.945], [5.327, 1.462, 21.938], [7.081, 1.435, 23.889], [8.685, 1.376, 19.724], [1.956, 1.231, 19.617], [5.33, 6.713, 21.94], [9.278, 8.337, 15.172], [5.328, 2.725, 23.519], [8.83, 4.193, 22.131], [8.836, 1.465, 21.936], [0.08, 5.31, 22.424], [1.833, 6.712, 21.94], [7.08, 0.059, 22.423], [9.156, 3.083, 18.621], [3.58, 3.878, 23.951], [3.632, 5.452, 20.277], [7.079, 5.31, 22.423], [3.58, 0.06, 22.429], [0.074, 0.67, 20.161], [5.57, 7.874, 17.895], [8.456, 0.558, 17.963], [5.22, 6.737, 15.11], [3.581, 0.26, 20.357], [1.833, 9.439, 22.132], [8.832, 7.977, 23.52], [5.361, 0.046, 18.18], [3.58, 6.685, 23.895], [0.081, 1.436, 23.895], [5.328, 4.192, 22.129], [3.56, 7.982, 19.534], [7.081, 9.126, 23.949], [8.83, 5.649, 18.449], [1.577, 3.155, 19.004], [6.718, 6.921, 12.842], [0.336, 4.56, 16.591], [2.244, 5.244, 12.342], [8.922, 7.289, 13.292], [1.747, 5.924, 14.288], [5.368, 5.179, 18.24], [2.246, 9.85, 12.106], [5.815, 5.508, 11.286], [2.029, 0.081, 18.021], [3.731, 9.087, 17.628], [0.195, 9.43, 16.808], [1.191, 10.143, 14.71], [2.028, 7.801, 16.727], [0.347, 8.623, 12.515], [4.492, 9.79, 11.699], [7.893, 9.549, 13.389], [7.767, 1.084, 12.095], [4.011, 2.5, 19.067], [0.135, 5.603, 20.313], [8.94, 2.507, 16.095], [4.244, 6.561, 12.538], [8.166, 2.754, 13.924]]}, "structure_after_r2SCAN": {"cell_angstrom": [10.5, 10.5, 29.0], "elements": "O O O O O O O O O Si O O Si Si O Si Si Si O O O O O O O Si O O O O O Si O O O O O O O O O O Si Si Si O Si O O O Si O O O Si Si O O Si Si Si O Si O Si Si O O Si O Si Si O Hf O O Hf Hf Hf O O Hf Hf O O O O Hf O O O O Hf Hf Hf Hf Hf O O O O Hf Hf O O O Hf O Hf O O O Hf Hf O O Hf O O Hf O Hf O O O Hf Hf O O O O O O Hf O O O O O O O O O O Pr Dy O O O Dy O Dy Pr O O O Dy O Pr O O Pr O O", "tags": "01101110110101000101001000100111001000011100110111111101000100000100111121112212122111121122111111222112222212221121222222121221111122122212111111111111111111111111", "positions_angstrom": [[2.528, 2.356, 7.587], [1.898, 7.055, 10.785], [6.229, 4.423, 14.018], [9.384, 2.866, 5.314], [2.302, 2.693, 12.003], [10.231, 3.292, 11.513], [7.378, 3.974, 16.595], [5.701, 1.542, 7.972], [4.122, 2.008, 10.068], [2.942, 7.356, 9.489], [9.777, 0.232, 5.584], [0.464, 9.084, 9.964], [1.121, 2.605, 8.361], [1.103, 10.123, 13.131], [4.651, 5.591, 5.044], [5.046, 5.304, 8.198], [5.757, 1.38, 6.359], [9.43, 9.506, 9.609], [10.267, 6.33, 7.4], [8.676, 5.42, 14.41], [6.161, 8.542, 7.702], [0.676, 4.146, 8.204], [4.714, 1.424, 12.518], [8.3, 8.687, 6.032], [2.06, 7.514, 8.185], [2.782, 2.344, 5.968], [3.141, 8.854, 10.078], [6.246, 7.569, 5.259], [6.214, 5.723, 7.167], [8.346, 8.284, 9.705], [9.048, 0.293, 10.444], [9.495, 4.736, 11.259], [2.756, 3.814, 5.28], [6.211, 10.37, 5.885], [6.704, 2.165, 10.43], [10.495, 1.789, 7.519], [9.468, 9.701, 8.038], [2.093, 6.323, 5.875], [4.251, 1.66, 5.746], [6.036, 9.265, 10.258], [1.148, 1.954, 9.842], [6.439, 6.633, 9.524], [6.706, 8.83, 6.205], [8.045, 3.649, 5.9], [1.559, 8.729, 11.07], [4.357, 4.057, 11.762], [3.29, 5.213, 5.863], [5.114, 9.014, 13.386], [9.445, 0.568, 15.236], [4.074, 6.215, 9.382], [3.962, 2.512, 11.636], [5.546, 4.04, 9.09], [7.365, 9.621, 16.006], [10.309, 5.846, 12.046], [1.117, 7.121, 6.914], [7.813, 4.334, 13.63], [1.428, 1.684, 5.319], [7.371, 4.934, 5.072], [9.78, 4.975, 8.166], [0.87, 2.132, 11.42], [6.162, 5.963, 5.561], [6.855, 2.518, 5.924], [9.676, 9.382, 6.467], [8.59, 4.231, 7.34], [10.389, 1.69, 5.888], [6.741, 8.208, 9.275], [3.717, 4.89, 7.393], [0.492, 8.458, 6.222], [5.47, 7.47, 13.448], [9.271, 5.08, 9.7], [5.572, 2.388, 9.349], [8.548, 9.733, 14.922], [4.014, 9.275, 23.817], [2.232, 7.175, 19.792], [7.557, 0.279, 20.124], [7.488, 8.173, 19.801], [2.265, 2.874, 23.387], [2.265, 8.124, 23.384], [9.345, 7.31, 19.602], [7.516, 6.834, 23.753], [3.897, 4.788, 16.383], [4.014, 5.46, 22.286], [5.765, 8.123, 23.385], [7.308, 2.744, 19.528], [2.263, 5.814, 18.257], [0.351, 0.972, 12.447], [7.394, 5.642, 20.155], [0.518, 0.21, 22.286], [9.232, 8.422, 17.933], [7.978, 4.558, 11.945], [0.512, 4.025, 23.81], [5.763, 9.59, 21.997], [0.504, 4.62, 18.442], [3.842, 4.437, 18.518], [5.766, 1.341, 19.658], [7.499, 9.461, 17.997], [2.23, 6.034, 16.076], [0.674, 8.283, 19.611], [0.516, 6.836, 23.753], [4.016, 1.585, 23.759], [2.265, 4.339, 21.995], [5.825, 5.176, 15.827], [5.82, 7.026, 19.559], [9.267, 9.594, 21.993], [2.267, 1.612, 21.805], [9.268, 6.865, 21.799], [9.265, 2.872, 23.38], [0.516, 9.277, 23.811], [7.689, 4.426, 18.562], [7.512, 4.023, 23.806], [5.761, 1.611, 21.799], [7.516, 1.584, 23.75], [9.123, 1.5, 19.58], [2.382, 1.368, 19.493], [5.765, 6.862, 21.801], [9.582, 8.453, 15.101], [5.763, 2.873, 23.38], [9.264, 4.342, 21.992], [9.27, 1.614, 21.797], [0.514, 5.459, 22.285], [2.267, 6.861, 21.801], [7.515, 0.207, 22.284], [9.57, 3.189, 18.447], [4.015, 4.026, 23.812], [4.057, 5.584, 20.143], [7.514, 5.459, 22.284], [4.015, 0.208, 22.29], [0.509, 0.81, 20.057], [5.958, 8.009, 17.797], [8.981, 0.604, 17.864], [5.428, 6.896, 15.011], [4.009, 0.393, 20.221], [2.268, 9.588, 21.993], [9.266, 8.126, 23.381], [5.768, 0.194, 18.065], [4.014, 6.834, 23.756], [0.515, 1.584, 23.756], [5.762, 4.34, 21.99], [3.953, 8.122, 19.427], [7.515, 9.275, 23.81], [9.245, 5.745, 18.295], [1.994, 3.284, 18.887], [6.901, 7.009, 12.766], [0.737, 4.667, 16.457], [2.388, 5.347, 12.28], [9.094, 7.359, 13.278], [1.968, 6.161, 14.223], [5.776, 5.324, 18.119], [2.317, 9.965, 11.988], [5.947, 5.518, 11.275], [2.397, 0.221, 17.905], [4.11, 9.244, 17.528], [0.521, 9.563, 16.752], [1.483, 10.199, 14.639], [2.37, 7.942, 16.722], [0.486, 8.684, 12.49], [4.542, 9.94, 11.578], [8.133, 9.63, 13.36], [7.871, 1.115, 12.092], [4.423, 2.636, 18.94], [0.545, 5.721, 20.18], [9.313, 2.703, 15.93], [4.417, 6.638, 12.472], [8.322, 2.811, 13.842]]}, "notes_on_the_results": {"known_limit": "Where our DFT code holds a lanthanide's 4f shell in the core, it uses pslibrary's PAW files with an added f projector. That projector was set by agreement with VASP, so a repeat in VASP isn't wholly independent. "}, "run_times": ["melt and quench of 2 cells with the learned potential PET-MAD, 64 runs (164 atoms): 3,172 to 6,674 s each on 4 vCPUs (AMD EPYC, Intel Xeon).", "r²SCAN relaxation in our DFT code, 128 runs (164 atoms): 151 to 1,107 s each on 16 vCPUs (AMD EPYC, Intel Xeon).", "HSE06 single point in our DFT code, 4 runs (164 atoms): 592 to 872 s each on 16 vCPUs (AMD EPYC, Intel Xeon)."]}